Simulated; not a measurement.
{"formula": "CoPd12Zn3", "space_group": "P4/mmm", "property": "magnetic ground state among collinear orders", "method": {"name": "r²SCAN", "program": "dft", "known_error": "On metals of V to Ni other than oxides and halides in our tests, it told rightly whether a magnet has a net moment or is an antiferromagnet in 82 of 96, made strong magnets' net moments 14% too large on average, and gave moments to 13 of 22 that have no magnetic order. Its competing phases and elements may have used any of our builds. Put on one zero, their energies agreed within 0.13 meV per atom in nine of ten, but about one magnetic run in fifty ended in another state."}, "notes": ["The moments are spins alone, and a site's is that within a sphere whose radius is about 0.4 of its atom's shortest bond.", "A label such as Pd1 counts that element's sites, in the structure's order.", "Moments that are too large can reverse the polarisation's sign, as they do in iron.", "r²SCAN puts the magnetic metals Cr, Fe and Co too low in energy beside many of their compounds, so one that has been made can seem unstable, most of all where that element is among its competing phases.", "In our tests r²SCAN made most magnetic metals' net moments too large, a few by over half. A weak moment can be several times too large, and even a large one may not be real."], "caution": "Some of these results are doubtful; see the notes after them.", "structure": {"cell": {"a": 3.851, "c": 15.574}, "sites": [["Co", "1a", 0, 0, 0], ["Pd", "1c", 0.5, 0.5, 0], ["Pd", "1d", 0.5, 0.5, 0.5], ["Pd", "2h", 0.5, 0.5, 0.2482], ["Pd", "4i", 0, 0.5, 0.123], ["Pd", "4i", 0, 0.5, 0.3744], ["Zn", "1b", 0, 0, 0.5], ["Zn", "2g", 0, 0, 0.2502]], "relaxed_in": "r²SCAN", "starting_structure": "a calculated one from the Alexandria database"}, "values": {"magnetic_order": "ferromagnetic", "kind_of_order_is_decided_in_this_method": true, "net_moment_μB_per_formula_unit": 3.44, "magnetisation_T": 0.17, "site_moments_μB": {"Co": 2.3, "Pd1": 0.27, "Pd3": 0.1, "Pd4": 0.19, "Pd5": 0.04}, "spin_polarisation_at_fermi_level_percent": -22, "list_of_orders": [{"order": "parallel spins", "energy_meV_per_magnetic_atom": 0}, {"order": "spins opposed in half of the Co–Co pairs at 3.84 Å and all at 15.63 Å", "energy_meV_per_magnetic_atom": 11.8}, {"order": "spins opposed in none of the Co–Co pairs at 3.84 Å and all at 15.63 Å", "energy_meV_per_magnetic_atom": 13.5}, {"order": "spins opposed in half of the Co–Co pairs at 3.84 Å and none at 15.63 Å", "energy_meV_per_magnetic_atom": 13.6}, {"order": "spins opposed in all of the Co–Co pairs at 3.84 Å and all at 15.63 Å", "energy_meV_per_magnetic_atom": 35}]}, "ground_state": {"method": "r²SCAN", "program": "dft", "energy_above_hull_meV_per_atom": 43}, "notes_on_the_results": {"notes": ["By their coarse meshes of k-points, the list's energies can be several meV off.", "The polarisation is averaged over about 0.1 eV, and is negative since it favours the minority spin.", "This is the lowest state found from eight collinear starts. The list's distances and energies, per Co, are from rougher runs with fewer k-points, on the structure relaxed from parallel spins. With the two compared states relaxed and with the full k-points, the best other state lies 9.7 meV per Co higher. The list leaves out further states, from +35 up."]}}